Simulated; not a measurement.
{"formula": "SrCuIn6", "space_group": "P4/mmm", "property": "relaxed structure and formation energy", "method": {"name": "r²SCAN", "program": "dft", "known_error": "On alloys and other crystals with few anions or none in our tests, it missed measured formation enthalpies by 0.05 eV per atom and volumes by 1.5% on average. Its competing phases and elements may have used any of our builds. Put on one zero, their energies agreed within 0.13 meV per atom in nine of ten, but about one magnetic run in fifty ended in another state."}, "notes": ["A learned potential took the relaxation's first steps, and DFT finished it. No distortion of lower symmetry was looked for, except any that an order of spins or orbitals brings, so the crystal may be unstable against one.", "The hull is built from a list of measured and predicted phases of these elements, in the same method. Most of those were relaxed by a learned potential and then loosely by DFT, which in a few left the potential's cell as it was.", "In our tests the cohesive energies of 22 transition metals missed by 0.4 eV per atom on average, and a compound carries its elements' errors in proportion.", "The states at the Fermi level are averaged over about 0.1 eV.", "A label such as In1 counts that element's sites, in the structure's order.", "The formation energy is relative to fcc Sr (ferromagnetic in r²SCAN, unlike the real metal; the moments lower that metal by about 8 meV per Sr atom), fcc Cu and tetragonal In.", "Our list of phases has no other structure of this formula, so none was compared."], "values": {"formation_energy_eV_per_atom": -0.263, "energy_above_hull_meV_per_atom": 21, "cohesive_energy_eV_per_atom": 2.77, "band_gap_eV": 0.0, "states_at_fermi_level_per_eV_per_atom": 0.24, "unenhanced_sommerfeld_coefficient_mJ_per_K2_per_mol_of_atoms": 0.56, "density_g_per_cm3": 6.76, "volume_Å3_per_atom": 25.78, "magnetic_order": "none", "dimensions_of_bonding": 3, "is_polar": false, "nearest_neighbours_Å": {"In–In": 2.75, "Cu–In": 2.81, "Sr–In": 3.65}, "neighbours": {"Sr": "16 In (8 at 3.65 and 8 at 3.87 Å)", "Cu": "8 In at 2.81 Å [cube]", "In1": "5 In (1 at 2.75 and 4 at 2.91 Å) and 4 Sr at 3.65 Å", "In2": "2 Cu at 2.81 Å, 7 In (2 at 2.91, 1 at 2.92 and 4 at 3.39 Å) and 2 Sr at 3.87 Å"}, "lowest_mixture_of_other_formulas": [{"formula": "SrIn4", "space_group": "I4/mmm", "share_of_atoms": 0.625, "formation_energy_eV_per_atom": -0.407, "structure_is_from": "the Materials Project"}, {"formula": "CuIn2", "space_group": "Fm-3m", "share_of_atoms": 0.375, "formation_energy_eV_per_atom": -0.078, "structure_is_by_analogy": true}], "energy_above_that_mixture_meV_per_atom": 21}, "structure": {"cell": {"a": 4.788, "c": 8.993}, "sites": [["Sr", "1a", 0, 0, 0], ["Cu", "1b", 0, 0, 0.5], ["In", "2h", 0.5, 0.5, 0.1528], ["In", "4i", 0, 0.5, 0.3374]], "relaxed_in": "r²SCAN", "before_relaxation": {"source": "a calculated one from the Open Quantum Materials Database", "space_group": "P4/mmm", "cell": {"a": 4.849, "c": 9.175}, "sites": [["Sr", "1a", 0, 0, 0], ["Cu", "1b", 0, 0, 0.5], ["In", "2h", 0.5, 0.5, 0.1521], ["In", "4i", 0, 0.5, 0.3372]]}}, "notes_on_the_results": {"notes": ["No moments survive from a start with parallel spins."]}, "run_times": {"relaxation_and_ground_state": ["The learned potential PET-MAD, first guess at the structure, which DFT may not use (8 atoms): 10 s on 4 vCPUs (Intel Xeon).", "r²SCAN single point, 4 runs (8 atoms): from 9 s (192 k-points, light settings) to 14 s (192 k-points, spin-polarised, light settings) on 4 vCPUs (AMD EPYC), summing to 47 s.", "r²SCAN relaxation (8 atoms, 192 k-points, 4 steps): 22 s on 4 vCPUs (AMD EPYC).", "r²SCAN single point with band energies (8 atoms, 192 k-points, bands at 121 k-points): 20 s on 4 vCPUs (AMD EPYC).", "Together these used 6.6 vCPU-minutes."]}}